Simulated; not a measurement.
{"formula": "Ta3Nb2Ru", "space_group": "Imma", "property": "plasma frequency and Fermi velocity", "method": {"name": "r²SCAN", "program": "The DFT code and BoltzTraP2 26.3.1", "known_error": "In our tests on 28 metals, its plasma frequencies missed the measured ones by 13% in the median and were mostly too high, most of all in the magnets Fe and FeSn, at 1.7 and 2.6 times the measured."}, "notes": ["BoltzTraP2 interpolated the bands from 1178 irreducible k-points. The sums over the Fermi surface are at 300 K, without spin–orbit coupling. The plasma frequency is Drude's, unscreened. All electrons are taken to have one mean free path λ, which isn't calculated. Correlations that make electrons heavier are left out."], "values": {"plasma_frequency_eV": 5.62, "rms_fermi_velocity_1e5_m_per_s": 5.18, "resistivity_times_mean_free_path_1e-16_ohm_m2": 8.85, "lowest_plasma_frequency_eV": 5.01, "highest_plasma_frequency_eV": 6.42, "resistivity_times_mean_free_path_along_best_axis_1e-16_ohm_m2": 7.3, "resistivity_times_mean_free_path_along_worst_axis_1e-16_ohm_m2": 11.1}, "structure": {"cell": {"a": 4.583, "b": 6.541, "c": 13.696}, "sites": [["Ta", "4a", 0, 0, 0], ["Ta", "8h", 0, 0.0072, 0.331], ["Nb", "4e", 0, 0.25, 0.5005], ["Nb", "4e", 0, 0.25, 0.8324], ["Ru", "4e", 0, 0.25, 0.1682]], "relaxed_in": "r²SCAN", "starting_structure": "a calculated one from the Open Quantum Materials Database"}, "ground_state": {"method": "r²SCAN", "program": "dft", "energy_above_hull_meV_per_atom": 14, "magnetic_order": "none"}, "notes_on_the_results": {"notes": ["The plasma frequency is 6.42 eV along b, 5.33 along c and 5.01 along a, with a root mean square of 5.62. On their own k-mesh, these sums have 0.77 states per eV and atom at the Fermi level.", "The resistivity times λ is 7.30 × 10⁻¹⁶ Ω m² along b, 8.92 along c and 11.1 along a, with a harmonic mean of 8.85."]}, "run_times": {"this_property": ["r²SCAN single point with band energies, 8 runs (12 atoms, 240 k-points): from 11 s (bands at 66 k-points) to 31 s (bands at 320 k-points) on 16 vCPUs (AMD EPYC), summing to 2.8 min.", "BoltzTraP2, band interpolation and Boltzmann transport, 4 runs (12 atoms, 11 bands): from 7 s (66 irreducible k-points) to 18 s (1,178 irreducible k-points) on 4 vCPUs (AMD EPYC), summing to 45 s.", "Together these used 48 vCPU-minutes."]}}